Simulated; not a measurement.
{"formula": "Ba2MgP2", "space_group": "Cmc2_1", "property": "quasiparticle band gap", "method": {"name": "G₀W₀ from r²SCAN, without phonons or spin–orbit coupling, but for the values that name the coupling", "program": "dft", "known_error": "In our tests on 44 semiconductors without heavy atoms, none an oxide, G₀W₀ from r²SCAN missed the measured band gap by 0.15 eV on average, and was more often too wide."}, "notes": ["For the gap with spin–orbit coupling, each band edge is moved as the coupling moves it in r²SCAN.", "The DFT code gives the quasiparticle levels, and our own scripts extrapolate them in plane waves and k-points and interpolate them onto a denser mesh of k-points.", "Coordinates of k are in the reciprocal axes of the conventional cell."], "values": {"band_gap_eV": 1.79, "gap_type": "indirect", "valence_top_at": "Γ", "conduction_bottom_at": "zone-boundary point k = (0, 1, 0)", "least_direct_gap_eV": 2.0, "least_direct_gap_at": "zone-boundary point k = (0, 1, 0)", "numerical_error_eV": 0.06, "quasiparticle_weight_at_valence_top": 0.75, "quasiparticle_weight_at_conduction_bottom": 0.78, "gap_between_the_same_states_in_r²SCAN_eV": 1.23, "gap_between_the_same_states_with_bare_exchange_eV": 6.5, "band_gap_with_spin_orbit_eV": 1.78, "least_direct_gap_with_spin_orbit_eV": 1.99}, "structure": {"cell": {"a": 4.468, "b": 16.898, "c": 8.002}, "sites": [["Ba", "4a", 0, 0.0445, 0], ["Ba", "4a", 0, 0.2033, 0.3273], ["Mg", "4a", 0, 0.4074, 0.1397], ["P", "4a", 0, 0.1674, 0.7097], ["P", "4a", 0, 0.4458, 0.8061]], "relaxed_in": "r²SCAN+rVV10", "starting_structure": "a calculated one, made by putting other elements into a structure from the Materials Project or the Crystallography Open Database and relaxing it with the learned potential PET-OMat"}, "ground_state": {"method": "r²SCAN+rVV10", "program": "dft", "energy_above_hull_meV_per_atom": 0, "band_gap_eV": 1.2, "magnetic_order": "none"}, "notes_on_the_results": {"notes": ["G₀W₀ starts from r²SCAN without rVV10, whose gap on this structure is 1.23 eV.", "On 48 k-points, with the screening and the empty bands cut off at 100 eV, G₀W₀'s gap is an unconverged 1.68 eV. Extrapolating the mesh, from 32 and 48 points, changes that by −0.02 eV. Extrapolating the basis, by runs with harder PAW files and cutoffs of up to 260 eV on a coarser mesh, and by a remainder that is fitted to higher cutoffs in small cells, changes it by +0.13 eV. The numerical error is about ±0.06 eV, mostly from the basis.", "Spin–orbit coupling changes r²SCAN's gap by under 0.02 eV."]}, "run_times": {"this_property": ["G₀W₀@r²SCAN quasiparticle energies with their ground state, 3 runs (10 atoms): from 41 s (32 k-points, 726 bands, 100 eV screening cutoff) to 58 s (48 k-points, 726 bands, 100 eV screening cutoff) on 16 vCPUs (AMD EPYC), summing to 2.4 min.", "G₀W₀@r²SCAN quasiparticle energies with their ground state, 3 runs (10 atoms, 4 k-points): from 23 s (726 bands, 100 eV screening cutoff) to 2.1 min (1,494 bands, 165 eV screening cutoff) on 4 vCPUs (Intel Xeon), summing to 3.0 min.", "r²SCAN+rVV10 single point with band energies (10 atoms, 45 k-points, bands at 17 k-points): 14 s on 4 vCPUs (Intel Xeon).", "r²SCAN single point, 2 runs (10 atoms): 14 s (45 k-points) and 32 s (160 k-points) on 4 vCPUs (AMD EPYC).", "r²SCAN single point with band energies, 2 runs (10 atoms, 45 k-points): 19 s (bands at 17 k-points) and 26 s (bands at 62 k-points) on 4 vCPUs (AMD EPYC).", "r²SCAN+SOC single point with band energies (10 atoms, 45 k-points, with a search for the band edges over many further k-points): 12 s on 16 vCPUs (AMD EPYC).", "Together these used 61 vCPU-minutes."]}}